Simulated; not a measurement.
{"formula": "TiPt5P", "space_group": "P4/mmm", "property": "magnetic moments under pressure", "method": {"name": "r²SCAN, from cells of slightly less and more volume with the shape and atoms relaxed, at 0 K", "program": "dft", "known_error": "In our tests of r²SCAN on three strongly magnetic metals, the net moment's fall with pressure was within 12% of the measured one in two of them, but three times too small in YFe₂, and in 29 crystals whose d ln m/d ln V was 1 or more, another meta-GGA found no magnetic order in half, and typically differed by a factor of two in the rest."}, "notes": ["The values leave out spin–orbit coupling."], "caution": "The crystal's structure or ground state is in some doubt; see the notes after the results.", "structure": {"cell": {"a": 3.93, "c": 6.887}, "sites": [["Ti", "1a", 0, 0, 0], ["Pt", "1c", 0.5, 0.5, 0], ["Pt", "4i", 0, 0.5, 0.2875], ["P", "1d", 0.5, 0.5, 0.5]], "relaxed_in": "r²SCAN", "starting_structure": "a calculated one, made by putting other elements into a structure from the Materials Project or the Crystallography Open Database and relaxing it with the learned potential PET-OMat"}, "values": {"log_moment_slope_with_log_volume": 1.18, "hydrostatic_bulk_modulus_GPa": 239}, "ground_state": {"method": "r²SCAN", "program": "dft", "energy_above_hull_meV_per_atom": 4, "magnetic_order": "antiferromagnetic", "kind_of_order_is_decided_in_this_method": false}, "notes_on_the_results": {"notes": ["With 2% less and more volume (steps of 0.02 in ln V), and the shape and atoms relaxed, in the same magnetic order, the pressure changes by +5.03 and −4.53 GPa, which is a bulk modulus of 239 GPa. Each 1% of volume changes a by 0.32% and c by 0.37%.", "The integral of the spin density's size, which is 0.05 μB per atom, changes by −2.32% when squeezed and by +2.39% when stretched, so d ln m/d ln V is 1.18.", "The remaining notes are on the crystal's structure and ground state.", "The magnetic order is undecided, since the lowest states are too close to rank with confidence. DFT often gives a metal weak moments that the real one lacks, so this one's may not be real."]}, "run_times": {"this_property": ["r²SCAN relaxation in a fixed cell, 7 runs (14 atoms, 512 k-points, spin-polarised): from 19 s (1 step) to 43 s (3 steps) on 16 vCPUs (AMD EPYC), summing to 3.7 min."]}}